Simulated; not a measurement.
{"formula": "Mo3Cr3C", "space_group": "Fd-3m", "property": "magnetic ground state among collinear orders", "method": {"name": "r²SCAN", "program": "dft", "known_error": "On metals of V to Ni other than oxides and halides in our tests, it told rightly whether a magnet has a net moment or is an antiferromagnet in 82 of 96, made strong magnets' net moments 14% too large on average, and gave moments to 13 of 22 that have no magnetic order. Its competing phases and elements may have used any of our builds. Put on one zero, their energies agreed within 0.13 meV per atom in nine of ten, but about one magnetic run in fifty ended in another state."}, "notes": ["The moments are spins alone, and a site's is that within a sphere whose radius is about 0.4 of its atom's shortest bond.", "A label such as Cr1 counts that element's sites, in the structure's order.", "The polarisation is averaged over about 0.1 eV.", "Moments that are too large can reverse the polarisation's sign, as they do in iron.", "r²SCAN puts the magnetic metals Cr, Fe and Co too low in energy beside many of their compounds, so one that has been made can seem unstable, most of all where that element is among its competing phases.", "In our tests r²SCAN made most magnetic metals' net moments too large, a few by over half. A weak moment can be several times too large, and even a large one may not be real."], "caution": "Some of these results are doubtful; see the notes after them.", "structure": {"origin_choice": 2, "cell": {"a": 11.224}, "sites": [["Mo", "48f", 0.432, 0.125, 0.125], ["Cr", "16c", 0, 0, 0], ["Cr", "32e", 0.2074, 0.2074, 0.2074], ["C", "16d", 0.5, 0.5, 0.5]], "relaxed_in": "r²SCAN", "starting_structure": "a calculated one from the Alexandria database"}, "values": {"magnetic_order": "ferrimagnetic", "kind_of_order_is_decided_in_this_method": true, "net_moment_μB_per_formula_unit": 0.94, "magnetisation_T": 0.12, "site_moments_μB": {"Mo": -0.11, "Cr1": -1.31, "Cr2": 1.31}, "spin_polarisation_at_fermi_level_percent": 42, "list_of_orders": [{"order": "the ground state's order (spins opposed in all of the Cr1–Cr2 pairs at 2.42 Å, none of the Cr2–Cr2 pairs at 2.62 Å and none at 4.08 Å)", "energy_meV_per_magnetic_atom": 0}, {"order": "spins opposed in 2/3 of the Cr1–Cr2 pairs at 2.42 Å, 2/3 of the Cr2–Cr2 pairs at 2.62 Å and 1/3 at 4.08 Å (0.3 to 0.6 μB on Cr)", "energy_meV_per_magnetic_atom": 38}, {"order": "spins opposed in 2/3 of the Cr1–Cr2 pairs at 2.42 Å, 2/3 of the Cr2–Cr2 pairs at 2.62 Å and 2/3 at 4.08 Å (0.4 to 0.9 μB on Cr)", "energy_meV_per_magnetic_atom": 38}]}, "ground_state": {"method": "r²SCAN", "program": "dft", "energy_above_hull_meV_per_atom": 148}, "notes_on_the_results": {"notes": ["By their coarse meshes of k-points, the list's energies can be several meV off.", "Spins are opposed in all of the Cr1–Cr2 pairs at 2.42 Å and in none of the Cr2–Cr2 pairs at 2.62 Å.", "This is the lowest state found from 34 collinear starts. The list's distances and energies, per Cr, are from rougher runs with fewer k-points, on the structure relaxed from parallel spins. Some spins of a parallel start turned over by themselves, so there is no relaxed parallel state to compare with. One of the rougher runs did end with its spins parallel on Cr1 and Cr2 (0.2 to 0.9 μB on Cr), at +41 on the list's scale. The list leaves out further states, from +38 up."]}}